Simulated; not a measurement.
{"formula": "CuMnCrO4", "space_group": "Imma", "property": "surface energy and band edges", "of": {"face": "(0 1 1)", "terminations": ["Mn, with Cu at 0.60 Å beneath it as cut", "Cu, with 3 O at 0.62 Å beneath it as cut"]}, "method": {"name": "r²SCAN on a slab, with HSE06 for the band edges that are marked so", "program": "dft", "known_error": "Magnets with a gap are untested, and on ten faces of other crystals ionisation energies were on average 0.8 eV too low in r²SCAN and 0.4 eV off in HSE06, and up to 1.7 and 1.1 too low."}, "notes": ["The slab was started in the crystal's magnetic order, and no other was tried at the face.", "The band edges given are the crystal's own.", "The surface stress is rough: in our test on one face of a metal, it went from 0.8 to 1.9 N/m with the mesh and the thickness.", "The moments are sizes, for each element's outermost atoms, however deep those lie. Each is within a sphere whose radius is about 0.4 of its atom's shortest bond, so a change in that bond at the face changes the value by that alone.", "The cut breaks 10.1 Mn–O (1.92 to 1.95 Å) and 6.7 Cu–O (1.99 Å) bonds per nm², for the two new faces together.", "The slab's two sides differ, so its energy and stress are their means, and any pair of numbers is in the order of the terminations.", "In r²SCAN+U (U = 1.7 eV on Mn and 1 eV on Cr) the crystal is a metal. Here it's relaxed and cut without the U, which our slabs keep only for closed shells, or for magnets with a clear gap. The slab's d or f electrons may still have settled in other orbitals than the crystal's, which isn't checked directly.", "The slab's atoms weren't shaken in DFT, so any distortion that orders the orbitals at the face may have been missed. In our tests with a U on six faces whose ions have a choice of orbitals, shaking lowered two surface energies, by 12 and 23%.", "The slab is bare and stoichiometric. A learned potential (PET-OMat) chose its cut and starting positions, from which r²SCAN relaxed it, with its middle held. A reconstruction may have been missed.", "The remaining notes are on the crystal's structure and ground state.", "r²SCAN can choose the wrong magnetic order, or give one to a crystal that really has none."], "caution": "Some of these results are doubtful; see the notes after them.", "structure": {"cell": {"a": 5.866, "b": 5.826, "c": 8.266}, "sites": [["Cu", "4e", 0, 0.25, 0.6233], ["Mn", "4a", 0, 0, 0], ["Cr", "4c", 0.25, 0.25, 0.25], ["O", "8h", 0, 0.0227, 0.2312], ["O", "8i", 0.22, 0.25, 0.0096]], "relaxed_in": "r²SCAN", "starting_structure": "a calculated one from the Alexandria database", "slab": {"atoms": 140, "thickness_A": 23.8, "surface_cell": {"a": 5.87, "b": 10.11, "gamma": 90.0}}}, "values": {"mean_surface_energy_J_per_m2": 1.44, "ionisation_energy_eV": [2.75, 5.95], "electron_affinity_eV": [2.3, 5.49], "ionisation_energy_hse06_eV": [2.57, 6.98], "electron_affinity_hse06_eV": [1.62, 6.03], "work_function_eV": [2.67, 5.86], "mean_tensile_surface_stress_averaged_over_directions_N_per_m": -0.8, "outer_atoms_move_out_from_slab_middle_A": [{"Mn": 0.0}, {"Cu": -0.48}], "moment_within_spheres_of_topmost_atoms_μB": [{"Mn": 3.77, "Cr": 2.34}, {"Mn": 2.5, "Cr": {"least": 1.82, "greatest": 2.16}}], "their_moment_within_spheres_in_the_crystal_μB": [{"Mn": 2.69, "Cr": 2.36}, {"Mn": 2.69, "Cr": 2.36}]}, "ground_state": {"method": "r²SCAN", "program": "dft", "energy_above_hull_meV_per_atom": 0, "magnetic_order": "antiferromagnetic"}, "notes_on_the_results": {"notes": ["The slab has next to no gap. That may be because its faces have states of their own or charge passes between them, but also because its d or f electrons have filled other orbitals than in the crystal, so all its values are doubtful.", "HSE06 was run on a mesh that is coarse for a slab with no gap, so its band edges are less sure.", "HSE06 changes the step in potential across the face by 0.8 eV, far more than usual, so its band edges are less sure.", "Another cut of this face gives 1.37 J/m².", "The remaining notes are on the crystal's structure and ground state.", "In its magnetic order, a distortion shifts atoms by up to 0.02 Å, which is averaged out in the structure that is given.", "Without a U, the gap in r²SCAN of a compound with moments on an open d shell can be several times too narrow."]}, "run_times": {"this_property": ["The learned potential PET-OMat, first guess at the structure, which DFT may not use (28 atoms): 13 s on 4 vCPUs (AMD EPYC).", "The learned potential PET-OMat, screening and relaxations of candidate slabs, 4 runs: from 1.7 min (at most 96 atoms, 1 face) to 13 min (at most 194 atoms, 6 faces) on 16 vCPUs (AMD EPYC), summing to 23 min.", "r²SCAN single point, 27 runs (spin-polarised): from 26 s (28 atoms, 5×5×5 k-mesh) to 20 min (84 atoms, 60 k-points, cell with vacuum) on 16 vCPUs, summing to 2.7 h.", "r²SCAN single point, 5 runs (140 atoms, spin-polarised, cell with vacuum): from 13 min (60 k-points) to 28 min (49 k-points) on 32 vCPUs (Intel Xeon), summing to 1.7 h.", "r²SCAN relaxation in a fixed cell, 14 runs (spin-polarised, cell with vacuum): from 65 s (56 atoms, 16 k-points, 7 steps) to 16 min (84 atoms, 49 k-points, 5 steps) on 16 vCPUs, summing to 99 min.", "r²SCAN relaxation in a fixed cell, 3 runs (140 atoms, spin-polarised, cell with vacuum): from 15 min (28 k-points, 7 steps) to 19 min (25 k-points, 6 steps) on 32 vCPUs (Intel Xeon), summing to 49 min.", "HSE06 single point with band energies (28 atoms, 24 k-points, bands at 2 k-points, spin-polarised): 94 s on 16 vCPUs (Intel Xeon).", "PBEsol+U single point (28 atoms, 8 k-points, spin-polarised): 12 s on 4 vCPUs (Intel Xeon).", "HSE06 single point, 5 runs (spin-polarised): from 66 s (28 atoms, 24 k-points) to 38 min (84 atoms, 8 k-points, cell with vacuum) on 16 vCPUs, summing to 92 min.", "HSE06 single point (84 atoms, 8 k-points, spin-polarised, cell with vacuum): 20 min on 32 vCPUs (Intel Xeon).", "r²SCAN single point with band energies (28 atoms, 24 k-points, bands at 1 k-point, spin-polarised): 29 s on 4 vCPUs (Intel Xeon).", "r²SCAN single point with band energies, 4 runs (spin-polarised): from 13 s (28 atoms, 64 k-points, bands at 1 k-point) to 65 min (140 atoms, 16 k-points, bands at 20 k-points, cell with vacuum) on 16 vCPUs, summing to 84 min.", "r²SCAN single point with band energies, 2 runs (140 atoms, 60 k-points, bands at 22 k-points, spin-polarised, cell with vacuum): 27 to 33 min each on 32 vCPUs (Intel Xeon).", "HSE06 single point, unfinished (56 atoms, 16 k-points, spin-polarised, cell with vacuum): 5.0 h on 16 vCPUs (Intel Xeon).", "Together these used 326 vCPU-hours.", "These runs were for 6 cuts of its faces together."]}}